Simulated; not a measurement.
{"series": "Core levels after adsorption of the compounds MMe3 on α-cristobalite SiO₂(101) with 4.9 single silanols per nm²", "what_changes": "the central atom M", "about": "These values are gathered from the members' own records, and the series may have further members that aren't given here. A pair of members is compared in the methods that have both. The methods disagree on it if two put it in opposite orders, each by more than any stated margin, and it's otherwise too close to tell if one is within that margin. Signs are counted likewise. A percentage is null where the mean size is within the margin. Agreement between methods doesn't show that they're right.", "quantities": [{"quantity": "shift of the named atom's line from the free molecule's, in eV", "methods_and_checks": ["Plane-wave PAW DFT in VASP 6.6.1, as the difference of total energies with and without a core hole, corrected on a surface for the hole's periodic images. Each functional takes the same structure, which r²SCAN+rVV10 in our DFT code relaxed, mostly from a learned potential's proposal. Each element's binding energies are tied to one measured line, so the functionals' agreement on their size shows little, and it's their changes between members that test them. The runs have a frozen core, and on our test molecules r²SCAN's 2p shifts of Al, Si, P and S were on average 6 to 7% larger than all-electron PySCF's, by up to 0.6 eV, and some metals' were off by as large a share or more. A small shift whose initial- and final-state parts nearly cancel can be off by a larger one. A member with unlike atoms of an element gives the sort that its note names. Unless the quantity names an element, that atom can be of another element from one member to the next, as the one that binds comes first. Outside metals each face has its own zero, its vacuum level, so a change of binding energy between faces includes that of their potentials, and spectra wouldn't show it as it stands. Members can differ in their site and coverage, and their own records have the known errors."], "members": [{"member": "AlMe3", "note": "2p3/2 of Al in AlMe3, bonded to 3 C, and to O of the surface; counted from free AlMe3's Al bonded to 3 C; its sort is unchecked against measurements", "r²SCAN": -1.32, "HSE06": -1.35, "PBEsol": -1.37}, {"member": "GaMe3", "note": "2p3/2 of Ga in GaMe3, bonded to 3 C, and to O of the surface; counted from free GaMe3's Ga bonded to 3 C; its sort is unchecked against measurements", "r²SCAN": -1.2, "HSE06": -1.21, "PBEsol": -1.24}, {"member": "InMe3", "note": "3d5/2 of In in InMe3, bonded to 3 C, and to O of the surface; counted from free InMe3's In bonded to 3 C; its sort is unchecked against measurements", "r²SCAN": -1.01, "HSE06": -1.01, "PBEsol": -1.04}], "agreement": {"margin": 0.1, "all methods": {"on_each_member's_sign": {"agree": 3, "disagree": 0}, "on_each_pair's_order": {"agree": 3, "disagree": 0}}, "HSE06 against r²SCAN": {"on_each_member's_sign": {"agree": 3, "disagree": 0}, "on_each_pair's_order": {"agree": 3, "disagree": 0}, "mean_difference": -0.0133, "mean_absolute_difference_as_percent_of_the_mean_size": 1.1, "mean_absolute_difference_in_changes_between_members_as_percent_of_their_mean_size": 9.7}, "PBEsol against r²SCAN": {"on_each_member's_sign": {"agree": 3, "disagree": 0}, "on_each_pair's_order": {"agree": 3, "disagree": 0}, "mean_difference": -0.04, "mean_absolute_difference_as_percent_of_the_mean_size": 3.4, "mean_absolute_difference_in_changes_between_members_as_percent_of_their_mean_size": 6.5}}}, {"quantity": "C 1s binding energy from the clean face's vacuum level, in eV", "methods_and_checks": ["Plane-wave PAW DFT in VASP 6.6.1, as the difference of total energies with and without a core hole, corrected on a surface for the hole's periodic images. Each functional takes the same structure, which r²SCAN+rVV10 in our DFT code relaxed, mostly from a learned potential's proposal. Each element's binding energies are tied to one measured line, so the functionals' agreement on their size shows little, and it's their changes between members that test them. The runs have a frozen core, and on our test molecules r²SCAN's 2p shifts of Al, Si, P and S were on average 6 to 7% larger than all-electron PySCF's, by up to 0.6 eV, and some metals' were off by as large a share or more. A small shift whose initial- and final-state parts nearly cancel can be off by a larger one. A member with unlike atoms of an element gives the sort that its note names. Unless the quantity names an element, that atom can be of another element from one member to the next, as the one that binds comes first. Outside metals each face has its own zero, its vacuum level, so a change of binding energy between faces includes that of their potentials, and spectra wouldn't show it as it stands. Members can differ in their site and coverage, and their own records have the known errors."], "members": [{"member": "AlMe3", "note": "1s of C in AlMe3, bonded to 3 H and Al; the mean of 1 at 288.40 and 2 at 288.54 in r²SCAN; its sort is unchecked against measurements", "r²SCAN": 288.49, "HSE06": 288.51, "PBEsol": 288.57}, {"member": "GaMe3", "note": "1s of C in GaMe3, bonded to 3 H and Ga; its sort is unchecked against measurements", "r²SCAN": 288.81, "HSE06": 288.82, "PBEsol": 288.88}, {"member": "InMe3", "note": "1s of C in InMe3, bonded to 3 H and In; its sort is unchecked against measurements", "r²SCAN": 288.6, "HSE06": 288.62, "PBEsol": 288.68}], "agreement": {"margin": 0.1, "all methods": {"on_each_member's_sign": {"agree": 3, "disagree": 0}, "on_each_pair's_order": {"agree": 3, "disagree": 0}}, "HSE06 against r²SCAN": {"on_each_member's_sign": {"agree": 3, "disagree": 0}, "on_each_pair's_order": {"agree": 3, "disagree": 0}, "mean_difference": 0.0167, "mean_absolute_difference_as_percent_of_the_mean_size": 0.0, "mean_absolute_difference_in_changes_between_members_as_percent_of_their_mean_size": 3.1}, "PBEsol against r²SCAN": {"on_each_member's_sign": {"agree": 3, "disagree": 0}, "on_each_pair's_order": {"agree": 3, "disagree": 0}, "mean_difference": 0.0767, "mean_absolute_difference_as_percent_of_the_mean_size": 0.0, "mean_absolute_difference_in_changes_between_members_as_percent_of_their_mean_size": 3.1}}}, {"quantity": "shift from the substrate's own line, of a surface atom that the species has changed, in eV", "methods_and_checks": ["Plane-wave PAW DFT in VASP 6.6.1, as the difference of total energies with and without a core hole, corrected on a surface for the hole's periodic images. Each functional takes the same structure, which r²SCAN+rVV10 in our DFT code relaxed, mostly from a learned potential's proposal. Each element's binding energies are tied to one measured line, so the functionals' agreement on their size shows little, and it's their changes between members that test them. The runs have a frozen core, and on our test molecules r²SCAN's 2p shifts of Al, Si, P and S were on average 6 to 7% larger than all-electron PySCF's, by up to 0.6 eV, and some metals' were off by as large a share or more. A small shift whose initial- and final-state parts nearly cancel can be off by a larger one. A member with unlike atoms of an element gives the sort that its note names. Unless the quantity names an element, that atom can be of another element from one member to the next, as the one that binds comes first. Outside metals each face has its own zero, its vacuum level, so a change of binding energy between faces includes that of their potentials, and spectra wouldn't show it as it stands. Members can differ in their site and coverage, and their own records have the known errors."], "members": [{"member": "AlMe3", "note": "1s of surface O bonded to H and Si, and to Al of the species; its sort is unchecked against measurements", "r²SCAN": 1.52, "HSE06": 1.51, "PBEsol": 1.45}, {"member": "GaMe3", "note": "1s of surface O bonded to H and Si, and to Ga of the species; its sort is unchecked against measurements", "r²SCAN": 0.81, "HSE06": 0.82, "PBEsol": 0.75}, {"member": "InMe3", "note": "1s of surface O bonded to H and Si, and to In of the species; its sort is unchecked against measurements", "r²SCAN": 0.8, "HSE06": 0.8, "PBEsol": 0.73}], "agreement": {"margin": 0.1, "all methods": {"on_each_member's_sign": {"agree": 3, "disagree": 0}, "on_each_pair's_order": {"agree": 2, "disagree": 0, "too_close_to_tell": 1}}, "HSE06 against r²SCAN": {"on_each_member's_sign": {"agree": 3, "disagree": 0}, "on_each_pair's_order": {"agree": 2, "disagree": 0, "too_close_to_tell": 1}, "mean_difference": 0.0, "mean_absolute_difference_as_percent_of_the_mean_size": 0.6, "mean_absolute_difference_in_changes_between_members_as_percent_of_their_mean_size": 2.8}, "PBEsol against r²SCAN": {"on_each_member's_sign": {"agree": 3, "disagree": 0}, "on_each_pair's_order": {"agree": 2, "disagree": 0, "too_close_to_tell": 1}, "mean_difference": -0.0667, "mean_absolute_difference_as_percent_of_the_mean_size": 6.4, "mean_absolute_difference_in_changes_between_members_as_percent_of_their_mean_size": 1.4}}}]}